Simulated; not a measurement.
{"formula": "Te", "space_group": "P3_121", "property": "a dopant's or impurity's charge states, levels and formation energy", "of": {"defect": "interstitial H"}, "series": ["Guests between the atoms in Te (P3_121)", "H between the atoms in different crystals"], "results": {"r²SCAN+rVV10": {"method": {"name": "r²SCAN+rVV10 supercell at one k-point, searched from several starting structures in PBEsol, corrected for its size, and set against HSE06's band edges, with the energies of the states that are stable or nearly so from a larger supercell of 117 atoms at four k-points", "program": "VASP 6.6.1 for the supercells and the alignment of the band edges, and our DFT code for the host's permittivities, gap in HSE06 and competing phases, with our own scripts for the search, the relaxations and the size correction", "known_error": "As it's run here, 10 levels of interstitial hydrogen were 0.07 eV from measured ones on average, or 25% of their mean depth, and mostly too deep. For impurities of all sorts it missed our pass mark in Ge, since it lacked over a fifth of the levels and it often mistook the change from one guest to another: 29 levels were 24% of the gap off on average, and mostly too high. The tests of the method as it's run here weren't blind: the calculation, and our rules for which values count, were refined after results on those cases had been seen, though nothing was fitted to them. With earlier builds and no larger supercell, a blind test passed our mark on hydrogen in eight semiconductors, whose depths were 0.07 eV from measured ones on average (17% of the mean depth). Formation energies were checked only for 8 interstitial 3d metals in Si, and were 0.43 eV (16%) from measured ones on average, and mostly too low.", "formation_energies": "They are VASP's, all raised by 0.01 eV, which is our DFT code's difference from it on single points at a charge of +1, each with its own elements. That is because VASP's PAW files here are lighter."}, "values": {"host_band_gap_in_HSE06_eV": 0.61, "stable_charges": [1, -1], "further_charges_may_be_stable": true, "transition_levels": [{"charges": "+1/-1", "above_valence_band_eV": 0.53, "below_conduction_band_eV": 0.08}], "formation_energy_with_fermi_level_at_valence_band_top_eV": {"+1": 1.29, "0": 1.83, "-1": 2.36}, "formation_energy_with_fermi_level_in_mid_gap_eV": 1.6, "growth_for_these_energies": {"favours_the_defect": "most", "chemical_potentials_from_elements_at_0_K_eV": {"H": -0.71}, "in_equilibrium_with": ["H₂ gas at 1000 K and 1 bar"]}}, "bader_charges": {"method": "Bader's partition of r²SCAN+rVV10's density in our DFT code, on VASP's structures and spins, in units of e. They are usually much smaller than formal charges.", "by_the_cell's_charge": {"+1": {"guest": -0.15, "nearest_neighbours": [{"element": "Te", "count": 1, "mean_charge": 0.29, "in_the_perfect_crystal": -0.02}]}, "−1": {"guest": -0.1, "nearest_neighbours": [{"element": "Te", "count": 2, "mean_charge": -0.01, "in_the_perfect_crystal": -0.01}]}}}, "second_code": {"method": "Our DFT code repeated the stable states in r²SCAN+rVV10 as single points on VASP's structures and spins, with its own PAW files and its own energies of the elements. It then searched each for a lower electronic state, with the spin free and the atoms held. The structures, the band edges, any change in a larger supercell and any hydrogen-like estimate are taken from the first calculation, so those aren't checked.", "levels_above_valence_band": {"(+1/−1)": {"VASP_eV": 0.53, "dft_eV": 0.56, "difference_as_percent_of_the_gap": 4.1}}, "formation_energy_from_the_elements_in_mid_gap": {"VASP_eV": 0.88, "dft_eV": 0.89, "difference_as_percent": 1.0}, "search_by_charge": {"+1": "It found no state more than 0.05 eV lower.", "−1": "It found no state more than 0.05 eV lower."}}}, "HSE06": {"method": {"name": "HSE06 supercell at one k-point, with the atoms relaxed from where r²SCAN+rVV10 left them after a search in PBEsol, and corrected for its size, with r²SCAN+rVV10's changes of energy in a larger supercell of 117 atoms at four k-points", "program": "Our DFT code, after the semilocal runs in VASP 6.6.1, with our own scripts for the search, the relaxations and the size correction", "known_error": "As it's run here, 10 levels of interstitial hydrogen were 0.06 eV from measured ones on average, or 23% of their mean depth. For impurities of all sorts it missed our pass mark in Ge, since it lacked over a fifth of the levels and it often mistook the change from one guest to another: 30 levels were 24% of the gap off on average, and mostly too high. The tests of the method as it's run here weren't blind: the calculation, and our rules for which values count, were refined after results on those cases had been seen, though nothing was fitted to them. With an earlier build of VASP, no larger supercell and the atoms held, a blind test passed our mark on hydrogen in eight semiconductors, whose depths were 0.09 eV from measured ones on average (20% of the mean depth)."}, "values": {"host_band_gap_eV": 0.61, "stable_charges": [1, 0, -1], "transition_levels": [{"charges": "+1/0", "above_valence_band_eV": 0.57, "below_conduction_band_eV": 0.04}, {"charges": "0/-1", "above_valence_band_eV": 0.6, "below_conduction_band_eV": 0.01}]}}, "DD-RSH-CAM": {"method": {"name": "DD-RSH-CAM supercell at one k-point, with the atoms relaxed from where r²SCAN+rVV10 left them after a search in PBEsol, and corrected for its size, with r²SCAN+rVV10's changes of energy in a larger supercell of 117 atoms at four k-points", "program": "Our DFT code, after the semilocal runs in VASP 6.6.1, with our own scripts for the search, the relaxations and the size correction", "known_error": "As it's run here, 10 levels of interstitial hydrogen were 0.18 eV from measured ones on average, or 67% of their mean depth, and mostly too deep. We count that as a miss. For impurities of all sorts it missed our pass mark in Ge, since it lacked over a fifth of the levels and it often mistook the change from one guest to another: 30 levels were 23% of the gap off on average, and mostly too high. The tests of the method as it's run here weren't blind: the calculation, and our rules for which values count, were refined after results on those cases had been seen, though nothing was fitted to them. With an earlier build of VASP, no larger supercell and the atoms held, a blind test passed our mark on hydrogen in eight semiconductors, whose depths were 0.13 eV from measured ones on average (29% of the mean depth)."}, "values": {"host_band_gap_eV": 0.41, "stable_charges": [1, 0], "transition_levels": [{"charges": "+1/0", "rests_on": "a hydrogen-like model with r²SCAN's band mass", "above_valence_band_eV": 0.41, "below_conduction_band_eV": 0.0, "kind": "shallow donor"}]}}}, "agreement": "The functionals r²SCAN+rVV10, HSE06 and DD-RSH-CAM agree that this defect can turn positive (a donor level), but not on whether it can also turn negative (an acceptor level): in r²SCAN+rVV10 it is stable at a charge of +1 and −1; in HSE06 at +1, 0 and −1; in DD-RSH-CAM at +1 and 0. A level counts here however deep it is, and needn't dope the crystal. Further charges may be stable in r²SCAN+rVV10. The one level that can be compared is (+1/0): HSE06 and DD-RSH-CAM put it 93% and 100% of the way up their gaps, and differ by 7% of the gap. In DD-RSH-CAM it is taken as shallow, with a hydrogen-like model's depth. These results aren't independent: the hybrids start from r²SCAN+rVV10's structures and spins, or from each other's, and try no other charge, and r²SCAN+rVV10 takes HSE06's band edges.", "formation_energy_from_the_elements_in_mid_gap": {"about": "The guest comes from its element at 0 K, and any atom that it replaces returns to its own, so no compound limits their chemical potentials. The Fermi level is in the middle of HSE06's gap, and each method has its own lowest charge there. The elements have r²SCAN's structures and magnetic orders in each method, but for weak moments and moves worth under 0.05 eV, and any change that r²SCAN found in a larger supercell is added in each. Unless it's noted otherwise, the r²SCAN and rev-vdW-DF2 values are VASP's, shifted by our DFT code's difference from it on single points in r²SCAN. The HSE06 value comes from the same code and supercells as its levels, with no dispersion forces. The rev-vdW-DF2 value comes from single points in VASP on r²SCAN's structures and spins, at each charge within 0.5 eV of the lowest in r²SCAN. HSE06's and rev-vdW-DF2's formation energies haven't been checked against measurements.", "r²SCAN+rVV10": {"program": "VASP, shifted towards our DFT code", "charge": 1, "energy_eV": 0.89}, "HSE06": {"program": "our DFT code", "charge": 1, "energy_eV": 1.0, "by_charge_with_fermi_level_at_valence_band_top_eV": {"+1": 0.69, "0": 1.27, "−1": 1.87}}, "rev-vdW-DF2": {"program": "VASP, shifted towards our DFT code", "charge": 1, "energy_eV": 0.85}, "agreement": {"on_the_sign": "they agree", "spread_eV": 0.15, "spread_as_percent_of_the_mean_size": 16}}, "explaining_quantities": {"about": "These are for the first supercell, and the charges that came out stable, except those whose energy is only an estimate. Each functional relaxes from the last one's structure, and stops once it's predicted to gain under 8 meV more (16 in r²SCAN, after its first step), so distances may be a few hundredths of an Å off its own minimum, or still the last one's. One k-point can split bonds that should be equal, by as much as 6% for a soft centre in a narrow gap, and so a splitting of that size doesn't show a real distortion. A guest's move off its site may be false too. Orbitals are Kohn–Sham ones at the supercell's one k-point, which misses the band edges, and count from that functional's own valence-band top with no correction for the cell's charge, so they aren't transition levels. The nearest atoms needn't all be bonded.", "host_band_edges_on_r²SCAN+rVV10's_structure_with_the_mean_potentials_aligned": {"r²SCAN+rVV10": {"valence_band_top_eV": 0.0, "conduction_band_bottom_eV": 0.29}, "HSE06": {"valence_band_top_eV": -0.22, "conduction_band_bottom_eV": 0.39}}, "host_static_permittivity_in_r²SCAN_principal_values": [36.9, 36.9, 52.2], "r²SCAN+rVV10": {"moments_and_shares": "within VASP's atomic spheres", "by_charge": {"+1": {"nearest_atoms_Å": {"Te": [1.74, 2.26, 3.41, 3.5]}, "largest_move_of_a_host_atom_Å": 0.31, "the_cell's_moment_μB": 0, "highest_filled_orbital": {"eV": -0.32, "percent_on_the_guest": 0}, "lowest_empty_orbital": {"eV": 0.63, "percent_on_the_guest": 0}}, "-1": {"nearest_atoms_Å": {"Te": [1.89, 1.93, 3.42, 3.5]}, "largest_move_of_a_host_atom_Å": 0.54, "the_cell's_moment_μB": 0, "highest_filled_orbital": {"eV": 0.07, "percent_on_the_guest": 0}, "lowest_empty_orbital": {"eV": 0.59, "percent_on_the_guest": 0}}}}, "HSE06": {"moments_and_shares": "Hirshfeld's and Voronoi's, in our DFT code", "by_charge": {"+1": {"nearest_atoms_Å": {"Te": [1.68, 2.37, 3.39, 3.42]}, "largest_move_of_a_host_atom_Å": 0.36, "the_cell's_moment_μB": 0, "highest_filled_orbital": {"eV": -0.35, "percent_on_the_guest": 0}, "lowest_empty_orbital": {"eV": 1.08, "percent_on_the_guest": 1}}, "0": {"nearest_atoms_Å": {"Te": [1.89, 1.9, 3.44, 3.47]}, "largest_move_of_a_host_atom_Å": 0.49, "the_cell's_moment_μB": 1, "moment_on_the_guest_μB": 0.01, "highest_filled_orbital": {"eV": 0.15, "percent_on_the_guest": 8}, "lowest_empty_orbital": {"eV": 0.68, "percent_on_the_guest": 8}}, "-1": {"nearest_atoms_Å": {"Te": [1.89, 1.91, 3.41, 3.49]}, "largest_move_of_a_host_atom_Å": 0.56, "the_cell's_moment_μB": 0, "highest_filled_orbital": {"eV": 0.25, "percent_on_the_guest": 8}, "lowest_empty_orbital": {"eV": 1.12, "percent_on_the_guest": 0}}}}, "DD-RSH-CAM": {"moments_and_shares": "Hirshfeld's and Voronoi's, in our DFT code", "by_charge": {"+1": {"nearest_atoms_Å": {"Te": [1.71, 2.3, 3.39, 3.47]}, "largest_move_of_a_host_atom_Å": 0.33, "the_cell's_moment_μB": 0, "highest_filled_orbital": {"eV": -0.34, "percent_on_the_guest": 0}, "lowest_empty_orbital": {"eV": 0.81, "percent_on_the_guest": 1}}}}}, "structure": {"host": {"relaxed_in": "r²SCAN+rVV10", "relaxed_by": "our DFT code", "cell": {"a": 4.472, "c": 5.946}, "sites": [["Te", "3a", 0.2642, 0, "1/3"]], "starting_structure": "a measured one from the Crystallography Open Database"}, "defect_in_r²SCAN+rVV10": {"supercell_vectors_Å": [[-13.417, 0.0, 0.0], [-6.708, -11.619, 0.0], [-6.708, 3.873, 11.891]], "the_16_nearest_atoms_from_the_guest_by_charge_Å": {"+1": [["Te", 1.43, -0.56, -0.83], ["Te", -1.78, 0.53, 1.27], ["Te", 3.07, 0.59, 1.34], ["Te", 1.21, 1.65, -2.85], ["Te", -1.13, 3.28, -0.74], ["Te", -3.46, -0.57, -0.75], ["Te", 0.67, -3.37, 1.24], ["Te", 1.17, 1.54, 3.18], ["Te", -1.06, -2.34, -2.74], ["Te", -1.08, -2.36, 3.2], ["Te", 0.68, 4.37, 1.24], ["Te", -3.37, 1.56, -2.75], ["Te", -1.11, -4.45, -0.74], ["Te", 3.4, 3.35, -0.74], ["Te", -1.6, 0.52, -4.69], ["Te", -3.48, 1.61, 3.29]], "-1": [["Te", -0.04, -1.42, 1.25], ["Te", 0.03, 1.48, -1.23], ["Te", 1.77, 0.1, 2.93], ["Te", 1.8, 0.15, -3.0], ["Te", 2.13, 2.74, 0.96], ["Te", -2.1, -2.81, -0.93], ["Te", 2.28, -2.68, -0.98], ["Te", -2.11, 2.99, 0.95], ["Te", -2.56, 0.11, -2.95], ["Te", -2.57, 0.1, 2.98], ["Te", -4.37, -0.94, 1.01], ["Te", -4.34, 1.16, -1.02], ["Te", 4.54, -0.96, 0.99], ["Te", 4.55, 1.16, -1.02], ["Te", -0.41, -3.8, -2.94], ["Te", -0.37, 4.01, 2.96]]}}}, "notes": {"on all the methods": ["Charges from +1 to −1 were calculated, in a supercell of 54 atoms whose images lie 13.4 Å apart. There, at one mean-value k-point, away from Γ, VASP relaxed 39 defect structures with PBEsol, and then, with r²SCAN+rVV10, the best at each charge that the defect held. A relaxation stops, often at its first step in the second functional, once it is predicted to gain under 4 meV more in the first or 8 meV in the second (16 after its first step), and that gain is counted. One that runs out of steps may have up to 50 meV left. The size correction (after Kumagai and Oba) uses a static permittivity of 37 to 52 by axis. Across a direct gap of only 0.37 eV that permittivity may be too large, and so the correction too small. It may also be unconverged. Of the structures in PBEsol, 28 began from random places, at charges of +1, 0 and −1, and four of these came to no usable end. Where PBEsol left other forms near the best there, the lowest few were relaxed in r²SCAN+rVV10 too. That stage found no clearly lower state that is counted. Since the first supercell's size can decide between close structures, three more of them, at a charge of −1, were relaxed in r²SCAN+rVV10 in a larger one too. No clearly lower state came of that.", "Only the nearest neighbours are listed, so longer bonds may be left out.", "Every value leaves out spin–orbit coupling, which in r²SCAN+rVV10 narrows the host's gap by 0.18 eV (56%).", "The host was relaxed with its symmetry kept. On a coarser k-mesh that both codes took, VASP's gap with the supercell's PAW files differs from our DFT code's in HSE06 by −0.056 eV (−9.1%), and in DD-RSH-CAM by −0.037 eV (−9.0%). The conduction-band bottom is set by our DFT code's gap, so depths below it from VASP's cells would change by as much against VASP's own.", "DD-RSH-CAM's share of exact exchange comes from the electronic permittivity in r²SCAN, and wasn't made self-consistent. Fitted to the screening in the random-phase approximation on r²SCAN's bands, its inverse range is 1.17 Å⁻¹.", "Spin–orbit coupling closes the host's gap in r²SCAN, or nearly does, and may invert its bands, so that gap's change may understate how far the edges move.", "The search can still miss a lower structure. In 91 settled defects of a random sample, twelve further random starting structures at each charge that they held lowered the least energy at some Fermi level by over 0.1 eV in 11, in r²SCAN's first supercell. The median of those falls was 0.4 eV (17% of the gap), and the largest 1.9 eV. Counting unstable charges too, 27 of 424 states fell by over 0.1 eV. This record's values include no such further random structures.", "To scale any error here, 0.1 eV is 16% of this crystal's gap in HSE06. The tests and other runs of ours that the methods' notes cite mostly used earlier builds of the programs."], "on r²SCAN+rVV10": ["Aligned by the mean electrostatic potential, HSE06's valence-band top lies 0.22 eV below r²SCAN+rVV10's, and its conduction-band bottom 0.10 eV above r²SCAN+rVV10's, whose gap is 0.29 eV with the supercell's settings. Unless it is said below, a deep level stays put while those edges move, so its depth changes by that edge's shift.", "With r²SCAN+rVV10, VASP also relaxed the states that are stable or nearly so in a larger supercell, of 117 atoms whose images lie 17.2 Å apart, and corrected them likewise. That changed their energies by +0.03 eV at +1, +0.03 eV at 0 and +0.14 eV at −1. In that cell they and the perfect crystal were last relaxed with four k-points in place of one, which by itself changed their energies by up to 0.04 eV. The results include those changes, while the structures are the first cell's. Any other charge takes the change of the nearest one that was repeated. Counting from the valence-band top, the first cell alone gave (+1/−1) at 0.48 eV.", "The level (+1/−1) takes more than one electron at once, but there the charge 0 lies 0.01 eV higher, so near that a negative U isn't shown.", "At a charge of +1, it has 1 Te at 1.74 Å. At a charge of −1, it has 2 Te at 1.89 to 1.93 Å.", "H₂ is taken as no richer than at 1000 K and 1 bar, and all else is at 0 K.", "The level (+1/−1) lies so near the conduction-band bottom that the charge −1 may not be stable.", "The chemical potentials rest on energies at 0 K in r²SCAN+rVV10, by our DFT code, of the elements, the host and any competing phases, each relaxed within its symmetry and searched for lower magnetic states in small cells. Those phases were picked from lists of known and predicted crystals by earlier calculations and learned potentials' estimates, so one may have been missed. Unmeasured cells that seem to be only the host with a little of the guest weren't counted."], "on HSE06": ["Our DFT code then relaxed the perfect cell and three of the defect's structures in HSE06, on the same lattice but without dispersion forces. The perfect cell's atoms moved by up to 0.03 Å, which gained 0.23 eV, and the defect's structures were given the same moves beforehand. The valence-band top and the gap of 0.61 eV are HSE06's by our DFT code for the crystal's own cell, whose atoms were relaxed likewise, but on a k-mesh and with its symmetry kept. That hardly changed the gap.", "At each structure's end our DFT code searched for a lower electronic state, with the net spin free. The atoms were held in that search, so it can miss a state that is lower only once they have moved. For the states that count it found none more than 0.03 eV lower.", "With r²SCAN+rVV10, VASP also relaxed the states that are stable or nearly so in a larger supercell, of 117 atoms whose images lie 17.2 Å apart, and corrected them likewise. That changed their energies by +0.03 eV at +1, +0.03 eV at 0 and +0.14 eV at −1. In that cell they and the perfect crystal were last relaxed with four k-points in place of one, which by itself changed their energies by up to 0.04 eV. HSE06 wasn't run in that cell, and its energies at those charges are given the same changes. Any other charge takes the change of the nearest one that was repeated.", "As the Fermi level rises through the gap, the defect's charge goes from +1 to 0, then −1. (+1/0) lies 0.57 eV above the valence-band top and 0.04 eV below the conduction-band bottom. (0/−1) lies 0.60 eV above the valence-band top and 0.01 eV below the conduction-band bottom.", "Counting from the valence-band top, the study from r²SCAN+rVV10's energies, in the same gap, has (+1/−1) at 0.53 eV.", "At a charge of +1, it has 1 Te at 1.68 Å. At a charge of 0, with one unpaired electron and 62% of the atoms' spin on four Te, it has 2 Te at 1.90 Å. At a charge of −1, it has 2 Te at 1.90 Å.", "The defect's own relaxation in HSE06 gained 0.03 eV at +1, 0.04 eV at 0 and 0.05 eV at −1.", "From H₂ gas at 1000 K and 1 bar, whatever else that would form, H⁺ costs 1.40 eV with the Fermi level at the valence-band top.", "The charge 0 is stable by only 0.02 eV, which is within this method's error, so it may not be stable at all. The level (0/−1) lies so near the conduction-band bottom that the charge −1 may not be stable."], "on DD-RSH-CAM": ["Our DFT code then relaxed the perfect cell and three of the defect's structures in DD-RSH-CAM, on the same lattice but without dispersion forces. The perfect cell's atoms moved by up to 0.01 Å, which gained 0.03 eV, and the defect's structures were given the same moves beforehand. The valence-band top and the gap of 0.41 eV are DD-RSH-CAM's by our DFT code for the crystal's own cell, whose atoms were relaxed likewise, but on a k-mesh and with its symmetry kept. That hardly changed the gap. DD-RSH-CAM's share of exact exchange falls from 100% at short range to 3% at long range, which is the inverse of the crystal's electronic permittivity, and is half way between at 0.4 Å.", "At each structure's end our DFT code searched for a lower electronic state, with the net spin free. The atoms were held in that search, so it can miss a state that is lower only once they have moved. For the states that count it found none more than 0.03 eV lower.", "With r²SCAN+rVV10, VASP also relaxed the states that are stable or nearly so in a larger supercell, of 117 atoms whose images lie 17.2 Å apart, and corrected them likewise. That changed their energies by +0.03 eV at +1, +0.03 eV at 0 and +0.14 eV at −1. In that cell they and the perfect crystal were last relaxed with four k-points in place of one, which by itself changed their energies by up to 0.04 eV. DD-RSH-CAM wasn't run in that cell, and its energies at those charges are given the same changes. Any other charge takes the change of the nearest one that was repeated.", "As the Fermi level rises through the gap, the defect's charge goes from +1 to 0. (+1/0) is shallow: no deeper state of its electron was found, and a hydrogen-like model with a calculated band mass of 0.11 free-electron masses binds it by under 0.01 eV. No negative state was found to be stable in the gap (though the crossing (+1/−1) lies only 0.01 eV inside the conduction band).", "Counting from the valence-band top, the study from r²SCAN+rVV10's energies, in HSE06's gap of 0.6 eV, has (+1/−1) at 0.53 eV. That puts (+1/−1) 0.08 eV below HSE06's conduction-band bottom.", "At a charge of +1, it has 1 Te at 1.71 Å.", "At a charge of −1 it can rearrange, but the best such structure that was found misses being stable by 0.02 eV where it comes nearest: it has 2 Te at 1.89 to 1.93 Å.", "The defect's own relaxation in DD-RSH-CAM gained 0.02 eV at +1, 0.02 eV at 0 and 0.02 eV at −1.", "From H₂ gas at 1000 K and 1 bar, whatever else that would form, H⁺ costs 1.48 eV with the Fermi level at the valence-band top.", "A shallow level's depth isn't the hybrid's own, since the model takes the mass and permittivity that the study in r²SCAN used."]}, "run_times": ["HSE06 single point, with a search for lower states, in our DFT code (54 atoms): 1,012 s on 8 vCPUs (Intel Xeon).", "HSE06 relaxation, with a search for lower states, in our DFT code, 4 runs (54 to 55 atoms): 466 to 2,900 s each on 8 vCPUs (AMD EPYC, Intel Xeon).", "HSE06 band edges of the host in our DFT code, 2 runs (3 atoms): 22 to 57 s each on 16 vCPUs (AMD EPYC, Intel Xeon).", "HSE06 relaxation of the host's own cell in our DFT code (3 atoms): 12 s on 8 vCPUs (AMD EPYC).", "DD-RSH-CAM single point, with a search for lower states, in our DFT code (54 atoms): 700 s on 8 vCPUs (AMD EPYC).", "DD-RSH-CAM relaxation, with a search for lower states, in our DFT code, 4 runs (54 to 55 atoms): 816 to 7,356 s each on 8 vCPUs (AMD EPYC, Intel Xeon).", "DD-RSH-CAM band edges of the host in our DFT code, 2 runs (3 atoms): 33 to 45 s each on 16 vCPUs (AMD EPYC, Intel Xeon).", "DD-RSH-CAM relaxation of the host's own cell in our DFT code (3 atoms): 31 s on 8 vCPUs (Intel Xeon).", "HSE06 single point of a reference in our DFT code (2 atoms): 5 s on 8 vCPUs (AMD EPYC).", "DD-RSH-CAM single point of a reference in our DFT code (2 atoms): 9 s on 8 vCPUs (Intel Xeon).", "r²SCAN+rVV10 single point, with a search for lower states, in our DFT code, 3 runs (54 to 55 atoms): 104 to 223 s each on 8 vCPUs (AMD EPYC, Intel Xeon).", "r²SCAN+rVV10 single point of a reference in our DFT code (2 atoms): 4 s on 8 vCPUs (AMD EPYC)."]}